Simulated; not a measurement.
{"formula": "SrAc2HfO6", "space_group": "R3", "property": "relaxed structure and formation energy", "method": {"name": "r²SCAN", "program": "dft", "known_error": "On oxides and halides in our tests, it missed measured formation enthalpies by 0.07 eV per atom and volumes by 1% on average."}, "notes": ["A learned potential took the relaxation's first steps, and DFT finished it. No distortion of lower symmetry was looked for, except any that an order of spins or orbitals brings, so the crystal may be unstable against one.", "The values with spin–orbit coupling rest on a further run, with no atom moved. All the others leave it out.", "The hull is built from a list of measured and predicted phases of these elements, in the same method. Most of those were relaxed by a learned potential and then loosely by DFT, which in a few left the potential's cell as it was.", "In our tests the cohesive energies of 22 transition metals missed by 0.4 eV per atom on average, and a compound carries its elements' errors in proportion.", "A label such as Ac1 counts that element's sites, in the structure's order.", "The formation energy is relative to fcc Sr (ferromagnetic in r²SCAN, unlike the real metal; the moments lower that metal by about 8 meV per Sr atom), fcc Ac, hcp Hf and O₂ molecules.", "Our list of phases has no other structure of this formula, so none was compared.", "Actinium has no stable isotope, so this crystal is radioactive.", "The gap in r²SCAN is typically 20 to 30% too narrow, by our tests."], "values": {"formation_energy_eV_per_atom": -3.571, "energy_above_hull_meV_per_atom": 54, "cohesive_energy_eV_per_atom": 6.8, "band_gap_eV": 4.42, "gap_is_direct": false, "least_direct_gap_eV": 4.68, "density_g_per_cm3": 8.24, "volume_Å3_per_atom": 16.44, "magnetic_order": "none", "formation_energy_with_spin_orbit_eV_per_atom": -3.568, "band_gap_with_spin_orbit_eV": 4.35, "least_direct_gap_with_spin_orbit_eV": 4.66, "dimensions_of_bonding": 3, "is_polar": true, "nearest_neighbours_Å": {"Hf–O": 2.08, "Sr–O": 2.41, "Ac–O": 2.45}, "neighbours": {"Sr": "6 O (3 at 2.41 and 3 at 2.53 Å) [SrO₆ octahedron, angles 83 to 103°]", "Ac1": "6 O (3 at 2.45 and 3 at 2.70 Å) [3 more O at 3.64 Å]", "Ac2": "6 O (3 at 2.53 and 3 at 2.59 Å)", "Hf": "6 O (3 at 2.08 and 3 at 2.14 Å) [HfO₆ octahedron, angles 82 to 99°]", "O1": "1 Hf at 2.14 Å, 1 Sr at 2.41 Å and 2 Ac at 2.45 and 2.59 Å", "O2": "1 Hf at 2.08 Å, 1 Sr at 2.53 Å and 2 Ac at 2.53 and 2.70 Å"}, "shortest_distances_of_other_pairs_Å": {"Ac–Hf": 3.41, "Sr–Ac": 3.53}, "lowest_mixture_of_other_formulas": [{"formula": "Ac2O3", "space_group": "P-3m1", "share_of_atoms": 0.5, "formation_energy_eV_per_atom": -3.6, "structure_is_from": "the Materials Project"}, {"formula": "SrHfO3", "space_group": "Pnma", "share_of_atoms": 0.5, "formation_energy_eV_per_atom": -3.652, "structure_is_from": "the Materials Project"}], "energy_above_that_mixture_meV_per_atom": 54}, "structure": {"cell": {"a": 6.138, "c": 15.117}, "sites": [["Sr", "3a", 0, 0, 0], ["Ac", "3a", 0, 0, 0.2333], ["Ac", "3a", 0, 0, 0.7327], ["Hf", "3a", 0, 0, 0.5072], ["O", "9b", 0.0255, 0.7494, 0.5993], ["O", "9b", 0.0713, 0.3437, 0.1084]], "relaxed_in": "r²SCAN", "before_relaxation": {"source": "a calculated one from the Alexandria database", "space_group": "R3", "cell": {"a": 6.155, "c": 15.363}, "sites": [["Sr", "3a", 0, 0, 0], ["Ac", "3a", 0, 0, 0.2304], ["Ac", "3a", 0, 0, 0.731], ["Hf", "3a", 0, 0, 0.5085], ["O", "9b", 0.0213, 0.7472, 0.6004], ["O", "9b", 0.068, 0.3436, 0.1107]]}}, "notes_on_the_results": {"notes": ["Through its 6 O, Sr shares a face with 1 Ac, edges with 3 Ac, and corners with 3 Ac and 6 Hf. Through its 6 O, Ac1 shares a face with 1 Sr, edges with 3 Hf, and corners with 3 Sr and 6 Ac (Ac–O–Ac 113 to 119°). Through its 6 O, Ac2 shares a face with 1 Hf, edges with 3 Sr, and corners with 6 Ac (Ac–O–Ac 113 to 119°) and 3 Hf. Through its 6 O, Hf shares a face with 1 Ac, edges with 3 Ac, and corners with 6 Sr and 3 Ac.", "No moments survive from a start with parallel spins.", "The band gap is indirect, from a point near k = (0.52, −0.43, 0.67) to Γ. The least direct gap lies at Γ. Here k is in the reciprocal axes of the conventional cell."]}, "run_times": {"relaxation_and_ground_state": ["The learned potential PET-MAD, first guess at the structure, which DFT may not use (10 atoms): 15 s on 4 vCPUs (AMD EPYC).", "r²SCAN single point, 3 runs (10 atoms): from 10 s (50 k-points) to 59 s (4×4×4 k-mesh, spin-polarised) on 4 vCPUs (Intel Xeon), summing to 90 s.", "r²SCAN relaxation (10 atoms, 4×4×4 k-mesh, 7 steps): 2.0 min on 4 vCPUs (Intel Xeon).", "r²SCAN single point with band energies, 2 runs (10 atoms, 4×4×4 k-mesh): 28 s (bands at 26 k-points) and 37 s (bands at 80 k-points) on 4 vCPUs (Intel Xeon).", "r²SCAN+SOC single point with band energies (10 atoms, 50 k-points, bands at 11 k-points): 21 s on 16 vCPUs (Intel Xeon).", "Together these used 25 vCPU-minutes."]}}